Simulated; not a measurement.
{"formula": "Nd3Ga3Ge2O10S3", "space_group": "P-62c", "property": "a U for most anions' p and metals' d shells, and the gap", "method": {"name": "ACBN0, starting from the crystal as relaxed in r²SCAN", "program": "Octopus 16.4; Quantum ESPRESSO 7.5", "run_in": "PBEsol+U by ACBN0", "as_run": ["Octopus calculated a U, less its J, for each shell below, from its own orbitals and occupations by ACBN0, self-consistently in PBEsol, without spin or spin–orbit coupling and with no atom moved."], "by_quantity": ["band gap: PBEsol with ACBN0's U's"], "in_general": "ACBN0 gives most anions' p shells and most metals' filled or filling d shells a U, from their Hartree–Fock energy, self-consistently in PBEsol without spin–orbit coupling. Its orbitals aren't orthogonalised, which can change gaps by 1 eV. A magnet starts from its ground state's order, and its orbitals' states aren't searched. On 67 crystals, four magnetic, our tests missed measured gaps by 0.5 eV on average, and by up to 2.4. Octopus calculates the U's and the bands, and Quantum ESPRESSO checks the gap with the same U's. Our own scripts read the gaps from them.", "caveats": ["The starting structure is from Yan et al., Dalton Transactions, 2025, doi:10.1039/d5dt01100k, with one misprinted coordinate corrected.", "Our PAW files hold the 4f electrons of Nd in the core, as those of a trivalent ion, so its 4f moments and levels are left out unless a method treats that shell by name."]}, "notes": ["Octopus calculated a U, less its J, for each shell below, from its own orbitals and occupations by ACBN0, self-consistently in PBEsol, without spin or spin–orbit coupling and with no atom moved.", "The band edges were sought on the k-mesh, and at the ground state's own edges and nearest valleys.", "The 4f electrons of Nd are held in the core, so their levels are left out of the gap.", "The pseudopotential of Nd was made with PBE."], "structure": {"cell": {"a": 10.06, "c": 7.357}, "sites": [["Nd", "6h", 0.0305, 0.3857, 0.25], ["Ga", "6g", 0.8096, 0, 0], ["Ge", "4f", "1/3", "2/3", 0.0065], ["O", "2c", "1/3", "2/3", 0.25], ["O", "6g", 0.1778, 0, 0], ["O", "12i", 0.159, 0.5034, 0.5371], ["S", "6h", 0.0203, 0.6917, 0.25]], "relaxed_in": "r²SCAN", "starting_structure": "a measured one, from a paper's table"}, "values": {"band_gap_by_ACBN0_in_eV": 3.96, "mean_U_of_the_most_electronegative_anion's_p_shell_by_ACBN0_in_eV": 6.6}, "notes_on_the_results": {"notes": ["Hubbard U: Ga 3d 19.15, Ge 3d 20.52, O1 2p 6.95, O2 2p 6.61, O3 2p 6.50 and S 3p 1.58 eV. No other shell gets one. A state counts towards a U by its share on that shell, so the U is smaller, often by half, where the shell's band mixes with another.", "Band gap: those U's give 3.96 eV (Quantum ESPRESSO, which checks it, gives 3.97 eV). In plain PBEsol, on the same structure, the gap is 3.12 eV."]}, "run_times": {"this_calculation": ["Octopus, PBEsol ACBN0 self-consistent DFT+U ground state with a second run without U (42 atoms, 2×2×2 k-mesh, 44×60×60 real-space grid): 3.7 h on 32 vCPUs (Intel Xeon)."]}}